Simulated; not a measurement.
{"formula": "RuAl2", "space_group": "I4/mmm", "property": "surface energy and work function", "of": {"face": "(1 1 0)", "termination": "RuAl2, with RuAl2 at 2.21 Å beneath it as cut"}, "method": {"name": "r²SCAN on a slab", "program": "dft", "known_error": "In our r²SCAN tests, work functions were 0.2 eV too low on average and up to 0.7 (37 faces of 16 crystals), and five elements' mean surface energies within 21% of measurement; compounds' are untested."}, "notes": ["The surface stress is rough: in our test on one face of a metal, it went from 0.8 to 1.9 N/m with the mesh and the thickness.", "The cut breaks 21.5 Ru–Al (2.58 Å), 10.7 Al–Al (2.69 Å) and 10.7 Ru–Ru (3.12 Å) bonds per nm², for the two new faces together.", "The slab is bare and stoichiometric. A learned potential (PET-OMat) chose its cut and starting positions, from which r²SCAN relaxed it. A reconstruction may have been missed, and no other thickness was tried.", "The remaining notes are on the crystal's structure and ground state.", "A real form can lie above another if it is made at high pressure or temperature. DFT can also misrank two forms, as r²SCAN puts rutile above anatase, and hcp Co above bcc."], "caution": "The crystal's structure or ground state is in some doubt; see the notes after the results.", "structure": {"cell": {"a": 3.122, "c": 8.445}, "sites": [["Ru", "2a", 0, 0, 0], ["Al", "4e", 0, 0, 0.3409]], "relaxed_in": "r²SCAN", "starting_structure": "a calculated one from the Materials Project", "slab": {"atoms": 21, "thickness_A": 15.5, "surface_cell": {"a": 4.41, "b": 4.76, "gamma": 117.6}}}, "values": {"surface_energy_J_per_m2": 1.93, "work_function_eV": 4.43, "tensile_surface_stress_averaged_over_directions_N_per_m": 2.6, "outer_atoms_move_out_from_slab_middle_A": {"Al": 0.03, "Ru": -0.09}}, "ground_state": {"method": "r²SCAN", "program": "dft", "energy_above_hull_meV_per_atom": 20, "magnetic_order": "none"}, "notes_on_the_results": {"notes": ["The remaining notes are on the crystal's structure and ground state.", "The crystal lies 20 meV per atom above another structure of this formula, one from the Materials Project in space group Fddd.", "The ground state's bands, in r²SCAN, touch or overlap only slightly, and that functional can close a real gap."]}, "run_times": {"this_property": ["The learned potential PET-OMat, first guess at the structure, which DFT may not use (3 atoms): 8 s on 4 vCPUs (Intel Xeon).", "The learned potential PET-OMat, screening and relaxations of candidate slabs, 3 runs (at most 112 atoms): from 18 s (1 face) to 49 s (12 faces) on 16 vCPUs (Intel Xeon), summing to 86 s.", "r²SCAN relaxation in a fixed cell, 3 runs (cell with vacuum): from 11 s (12 atoms, 144 k-points, 4 steps) to 33 s (21 atoms, 81 k-points, 5 steps) on 16 vCPUs, summing to 76 s.", "r²SCAN single point, 4 runs: from 13 s (3 atoms, 5,184 k-points) to 18 s (3 atoms, 7,452 k-points) on 4 vCPUs (AMD EPYC), summing to 60 s.", "r²SCAN single point, 2 runs (cell with vacuum): 13 s (21 atoms, 169 k-points) and 24 s (15 atoms, 324 k-points) on 16 vCPUs.", "Together these used 58 vCPU-minutes.", "These runs were for 3 cuts of its faces together."]}}